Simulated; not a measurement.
{"material": "amorphous Ge₃₃Te₃₅Se₃₂", "family": "selector and phase-change alloys", "design": {"base": "Ge", "second": "Te", "second_percent": 35, "third": "Se", "third_percent": 32, "fourth": null, "fourth_percent": 0}, "nominal_atomic_percent": {"Ge": 33.0, "Se": 32.0, "Te": 35.0}, "method": "One cell of this glass, which learned potentials quenched from the melt and DFT then relaxed. One cell's values scatter about the glass's. The melts were cooled under a load, which was chosen to bring six trial glasses near their measured densities. So fast a quench leaves more disorder than a real glass has, and the composition may really crystallise or unmix. The cells were relaxed in r²SCAN+rVV10 at one k-point, without spin, first by VASP and then more tightly by our DFT code, which moved this cell's atoms by up to 1.27 Å. The density, the neighbours, the spectrum and HSE06's levels are our DFT code's, of the cells as it left them. The moduli, the formation energy and any dielectric constant are VASP's, of the cells as VASP had left them. A cell counts as relaxed if no force is over 0.15 eV/Å. A learned potential proposes how the ions follow a strain or a field, and directions in which it slides are pinned. That can leave one cell's modulus a fifth too high. The moduli are Voigt's averages, an upper bound. Neighbours are counted within 0.4 Å of the sum of their covalent radii but not across four-membered rings, and their means are over the atoms. The mean bond length averages each kind of bond's median. The formation energy is from the elements' crystals and molecules, whose runs had their own cutoff and k-meshes, with no correction. The electrons' responses are plain r²SCAN's. The spectrum is our DFT code's, of independent electrons on a 2×2×2 mesh, with the empty bands raised by HSE06's shift. Tauc's line is fitted where α is 100,000 to 400,000 per cm. The index is at 1550 nm, from that spectrum alone. The index leaves out the defects' absorption, below the Tauc gap or under 0.25 eV in r²SCAN. From that cut up to the foot of the range of Tauc's fit, or to 0.2 eV above the cut if that is higher, ε₂ is capped by a curve of Tauc's form, (1 − cut/E)², which is scaled to meet the spectrum there, so that ε₂ falls to zero with no step. That shape is a choice. The cut, and the share of ε₂ that the cap keeps, are the whole glass's. A nearly gapless cell's index can be a fifth from the others'. In plain r²SCAN this cell's gap is 0.69 eV at Γ, but 0.64 eV on the spectrum's mesh, so a gap at Γ overstates its band gap.", "check_against_measurements": {"summary": "Against measurements on chalcogenide films and glasses, this method's mean error, and its root-mean-square error in a change, were: density 3% low and 4% (32 cases, and 1 with no value); Young's modulus 14% low and 20% (32 cases); index 7% high and 11% (18 cases); dielectric constant κ 4% high and 24% (8 cases, and 2 with no value); Tauc gap 22% low and 29% (27 cases). Over amorphous materials of all sorts, they were 1% high and 2% for 50 bond lengths, and 1% high and 13% for 53 coordination numbers. Between like materials the Tauc gap did no better than predicting no change. There were too few cases to judge dielectric constant κ. No formation energy or thermal conductivity was compared. The check didn't have the cap on the spectrum, or our DFT code's relaxation, spectra and levels, so the errors with those are untested.", "properties": {"density": {"bar": "met", "least_change_taken_as_resolved": "10%"}, "Young's modulus": {"bar": "missed, with an error in a change of 20%, against a bar of 13% and 44% for predicting no change", "least_change_taken_as_resolved": "22%"}, "refractive index": {"bar": "missed, with an error in a change of 11%, against a bar of 3.5% and 22% for predicting no change", "least_change_taken_as_resolved": "13%"}, "mean bond length": {"bar": "missed, with an error in a change of 2.7% among films, against a bar of 2% and 22% for predicting no change", "least_change_taken_as_resolved": "4%"}, "mean coordination number": {"bar": "missed, with an error in a change of 13% (15% among films), against a bar of 10% and 69% for predicting no change", "least_change_taken_as_resolved": "17%"}}, "failed": {"Tauc gap, between like materials": "an error in a change of 29%, against a bar of 9% and 24% for predicting no change"}}, "atoms_in_the_cell": {"Ge": 33, "Se": 32, "Te": 35}, "density_g_per_cm3": 4.787, "youngs_modulus_gpa": null, "mean_coordination": 2.66, "mean_bond_length_angstrom": 2.518, "formation_energy_ev_per_atom": -0.054, "refractive_index": 3.194, "tauc_gap_ev": 0.866, "bulk_modulus_gpa": null, "shear_modulus_gpa": null, "hse06_gap_between_levels_at_gamma_ev": 1.079, "failures": ["It gave no response to a field. As VASP had left it, its ε∞ was very uneven or far too large, as a level in the gap can make it, and is left out."], "structure_from_the_learned_potential": {"cubic_cell_side_angstrom": 14.743, "positions_angstrom": {"Ge": [[4.429, 10.324, 13.472], [11.778, 0.324, 4.537], [10.931, 4.628, 0.722], [12.26, 6.4, 5.576], [2.732, 11.284, 8.845], [8.063, 8.406, 12.33], [11.082, 10.597, 10.277], [11.232, 0.829, 0.949], [8.879, 4.699, 11.806], [8.424, 12.405, 8.494], [7.553, 12.14, 12.17], [3.404, 4.794, 3.664], [8.068, 1.7, 11.028], [3.243, 8.258, 6.829], [1.283, 9.374, 14.646], [4.792, 1.966, 8.941], [4.989, 5.097, 7.077], [9.319, 1.863, 2.228], [14.499, 12.804, 14.126], [0.835, 0.648, 11.744], [2.862, 11.301, 5.194], [12.415, 10.106, 1.164], [2.593, 2.967, 1.022], [8.371, 10.868, 0.06], [4.182, 8.807, 2.446], [1.21, 13.072, 10.857], [7.727, 14.364, 0.012], [5.574, 8.407, 5.82], [2.808, 5.939, 14.634], [2.643, 14.409, 2.827], [4.952, 1.26, 5.813], [2.95, 1.945, 12.248], [13.734, 12.648, 3.029]], "Se": [[11.588, 2.743, 14.236], [11.988, 3.767, 8.25], [4.416, 11.01, 3.362], [6.668, 12.921, 9.987], [6.208, 9.758, 11.715], [4.753, 0.904, 11.06], [5.332, 7.154, 3.743], [14.582, 0.417, 13.895], [14.072, 6.716, 7.11], [5.649, 9.042, 0.585], [9.341, 4.27, 2.412], [7.169, 1.543, 1.262], [2.772, 5.884, 6.685], [5.306, 4.266, 9.245], [10.15, 3.152, 10.649], [11.841, 12.714, 4.59], [4.472, 4.463, 1.343], [14.456, 11.666, 12.044], [3.451, 12.279, 10.881], [1.565, 9.34, 5.536], [13.75, 10.103, 3.107], [0.87, 4.43, 0.411], [9.423, 10.221, 8.65], [4.274, 11.747, 7.101], [2.601, 8.678, 12.827], [12.933, 1.215, 2.673], [8.84, 12.785, 1.445], [10.007, 5.986, 13.632], [6.559, 6.823, 7.288], [3.525, 1.2, 14.451], [7.109, 3.447, 12.612], [0.68, 12.506, 8.605]], "Te": [[12.087, 12.582, 0.351], [11.951, 13.086, 10.379], [9.337, 14.685, 12.757], [7.784, 9.845, 5.488], [5.606, 13.243, 13.771], [10.27, 14.245, 8.511], [12.835, 6.742, 9.341], [9.333, 1.166, 4.751], [7.645, 7.001, 14.522], [7.522, 12.532, 6.051], [13.83, 1.74, 10.19], [13.982, 3.364, 6.709], [1.787, 11.831, 0.696], [8.972, 6.974, 4.594], [6.826, 1.033, 7.614], [13.598, 8.823, 13.93], [10.315, 9.834, 12.741], [10.017, 9.125, 1.466], [13.483, 0.668, 6.494], [1.23, 13.298, 4.906], [5.636, 3.699, 4.89], [1.895, 2.238, 3.428], [13.891, 3.814, 12.023], [11.252, 8.548, 4.485], [12.77, 6.281, 1.552], [5.103, 14.33, 3.897], [3.319, 4.547, 12.092], [13.44, 4.847, 3.822], [8.541, 6.822, 10.343], [2.819, 1.52, 7.283], [13.343, 9.458, 9.669], [2.728, 8.728, 9.32], [0.93, 5.5, 10.827], [1.804, 7.839, 2.019], [10.201, 5.248, 6.648]]}}, "structure_relaxed_by_dft": {"cubic_cell_side_angstrom": 14.824, "positions_angstrom": {"Ge": [[4.305, 10.546, 13.413], [11.858, 0.307, 4.13], [10.892, 5.207, 0.795], [12.194, 6.506, 5.871], [2.869, 11.063, 8.808], [8.036, 8.656, 12.482], [11.172, 10.747, 10.553], [11.01, 1.62, 0.782], [8.846, 4.965, 12.176], [8.672, 12.617, 8.564], [7.652, 12.189, 11.695], [3.413, 4.955, 3.533], [8.168, 1.854, 11.897], [3.07, 7.977, 6.738], [1.286, 9.334, 14.632], [4.807, 1.881, 8.901], [4.888, 4.985, 6.994], [9.161, 2.315, 2.246], [14.682, 12.781, 14.027], [1.135, 0.459, 11.715], [2.737, 11.043, 5.191], [12.583, 10.177, 1.184], [2.538, 2.689, 1.03], [8.469, 10.947, 0.437], [4.078, 8.621, 2.32], [1.468, 12.968, 10.88], [7.986, 14.398, 0.26], [5.335, 8.4, 5.689], [2.416, 5.647, 14.562], [2.861, 14.14, 2.839], [4.977, 1.153, 5.731], [3.139, 1.774, 12.311], [14.028, 12.752, 2.816]], "Se": [[11.793, 3.437, 14.35], [11.612, 3.689, 8.177], [4.273, 10.767, 3.354], [6.552, 12.914, 9.578], [6.243, 10.032, 11.697], [4.943, 0.836, 11.03], [5.2, 6.924, 3.601], [14.647, 0.313, 13.697], [14.051, 6.545, 7.406], [5.653, 9.362, 0.627], [9.128, 4.7, 2.308], [7.118, 1.523, 1.342], [2.609, 5.61, 6.603], [5.16, 4.209, 9.198], [9.918, 3.332, 10.907], [11.97, 12.782, 4.21], [4.262, 4.426, 1.16], [14.746, 11.56, 11.995], [3.673, 12.065, 10.837], [1.308, 9.224, 5.652], [14.067, 10.259, 3.009], [0.695, 3.933, 0.34], [9.373, 10.378, 9.085], [4.31, 11.52, 6.973], [2.741, 8.649, 12.895], [12.895, 1.125, 2.126], [9.031, 12.9, 1.771], [10.085, 6.444, 13.705], [6.378, 6.781, 7.159], [3.646, 1.016, 14.528], [7.251, 3.714, 13.303], [0.911, 12.45, 8.616]], "Te": [[12.316, 12.578, 0.211], [12.276, 13.126, 10.476], [10.007, 0.285, 13.559], [7.508, 10.372, 5.652], [6.097, 13.445, 13.624], [10.062, 14.538, 9.627], [12.873, 6.796, 9.637], [9.64, 1.551, 4.667], [7.48, 7.458, 14.745], [8.885, 12.745, 6.001], [14.733, 1.491, 9.69], [13.708, 3.245, 6.809], [1.85, 11.818, 0.62], [8.97, 7.915, 5.113], [6.858, 1.075, 7.517], [13.631, 8.833, 13.979], [10.285, 10.06, 12.991], [10.184, 9.297, 1.695], [13.412, 0.58, 6.178], [1.273, 13.143, 4.866], [5.573, 3.623, 4.796], [1.912, 1.794, 3.363], [13.954, 3.452, 11.476], [11.548, 8.87, 5.048], [12.866, 6.556, 1.837], [5.276, 14.092, 4.076], [3.262, 4.381, 12.135], [13.233, 4.92, 4.022], [8.25, 6.918, 10.576], [2.861, 1.33, 7.238], [13.345, 9.517, 9.705], [2.701, 8.522, 9.27], [0.792, 5.532, 11.014], [1.688, 7.748, 1.92], [10.065, 5.492, 6.947]]}}, "structure_as_vasp_had_left_it": {"cubic_cell_side_angstrom": 14.751, "positions_angstrom": {"Ge": [[4.347, 10.304, 13.464], [11.709, 0.337, 4.515], [10.932, 4.64, 0.775], [12.269, 6.242, 5.643], [2.714, 11.323, 8.8], [8.037, 8.38, 12.322], [11.05, 10.623, 10.282], [11.096, 0.854, 0.916], [8.891, 4.657, 11.854], [8.375, 12.371, 8.413], [7.484, 12.023, 11.86], [3.608, 5.03, 3.698], [8.139, 1.617, 11.187], [3.14, 8.216, 6.803], [1.194, 9.383, 14.661], [4.885, 2.015, 9.005], [5.1, 5.178, 7.157], [9.19, 1.825, 2.203], [14.543, 12.857, 14.118], [0.941, 0.703, 11.825], [2.778, 11.238, 5.129], [12.371, 10.222, 1.208], [2.702, 2.984, 1.117], [8.327, 10.79, 0.179], [4.127, 8.774, 2.393], [1.261, 13.149, 10.901], [7.749, 14.267, 0.009], [5.462, 8.527, 5.852], [2.868, 5.963, 14.634], [2.679, 14.392, 2.813], [5.058, 1.367, 5.806], [3.04, 1.993, 12.311], [13.701, 12.762, 2.996]], "Se": [[11.463, 2.755, 14.211], [12.129, 3.762, 8.328], [4.375, 10.951, 3.337], [6.467, 12.779, 9.741], [6.159, 9.73, 11.661], [4.805, 0.892, 11.089], [5.311, 7.163, 3.751], [14.643, 0.465, 13.964], [14.117, 6.659, 7.13], [5.66, 9.053, 0.577], [9.399, 4.218, 2.508], [7.103, 1.504, 1.138], [2.816, 5.825, 6.738], [5.484, 4.313, 9.302], [10.101, 3.099, 10.63], [11.798, 12.732, 4.539], [4.587, 4.519, 1.379], [14.467, 11.727, 12.034], [3.449, 12.193, 10.892], [1.435, 9.329, 5.543], [13.814, 10.248, 3.056], [0.964, 4.392, 0.458], [9.325, 10.197, 8.723], [4.233, 11.73, 7.009], [2.516, 8.615, 12.866], [12.797, 1.261, 2.594], [8.797, 12.741, 1.534], [10.05, 5.982, 13.631], [6.54, 7.023, 7.35], [3.648, 1.242, 14.513], [7.109, 3.417, 12.656], [0.742, 12.674, 8.61]], "Te": [[12.09, 12.662, 0.257], [11.907, 13.109, 10.391], [9.545, 14.665, 12.946], [7.738, 9.835, 5.293], [5.697, 13.207, 13.607], [10.159, 14.267, 8.563], [12.922, 6.772, 9.381], [9.219, 1.066, 4.702], [7.681, 6.973, 14.521], [7.592, 12.488, 5.919], [13.915, 1.713, 10.243], [14.077, 3.328, 6.729], [1.815, 11.843, 0.687], [9.067, 6.849, 4.481], [6.9, 1.072, 7.646], [13.485, 8.913, 13.956], [10.253, 9.846, 12.742], [10.012, 9.239, 1.623], [13.455, 0.669, 6.431], [1.182, 13.267, 4.865], [5.81, 3.829, 4.957], [1.92, 2.156, 3.444], [13.865, 3.858, 12.006], [11.271, 8.443, 4.744], [12.801, 6.269, 1.566], [5.131, 14.401, 3.917], [3.303, 4.58, 12.088], [13.484, 4.795, 3.827], [8.527, 6.757, 10.353], [2.942, 1.659, 7.293], [13.321, 9.532, 9.559], [2.65, 8.758, 9.274], [0.832, 5.6, 10.833], [1.74, 7.827, 2.022], [10.283, 4.982, 6.719]]}}, "notes_on_the_results": {"why_null": "Values of youngs_modulus_gpa, bulk_modulus_gpa and shear_modulus_gpa that aren't known to be sound are left out."}, "run_times": ["melt and quench on a learned NEP in LAMMPS, and an anneal on PET-MAD-S 1.6, 6 runs (100 atoms): 703 to 890 s each on 4 vCPUs (AMD EPYC, Intel Xeon).", "r²SCAN+rVV10 relaxation in our DFT code, 6 runs (100 atoms): 122 to 560 s each on 8 vCPUs (AMD EPYC, Intel Xeon).", "r²SCAN optical spectrum and HSE06 levels in our DFT code, 6 runs (100 atoms): 126 to 404 s each on 16 vCPUs (AMD EPYC, Intel Xeon)."]}